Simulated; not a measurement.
{"formula": "CsNaAsH", "space_group": "P3m1", "property": "band gap", "method": {"name": "HSE06, without phonons or spin–orbit coupling, but for the values that name the coupling", "program": "dft", "known_error": "In our tests on 150 semiconductors to which it gave 1 to 4 eV, HSE06 missed the measured gap by 0.3 eV on average, and was up to about 1 eV too narrow in ionic ones."}, "notes": ["In our tests on 16 gaps under 4 eV, HSE06 with the coupling was 0.2 eV narrower than measured on average, and it can be 1 eV narrower in an ionic crystal."], "values": {"band_gap_eV": 1.69, "gap_type": "indirect", "valence_top_at": "A", "conduction_bottom_at": "Γ", "least_direct_gap_eV": 1.87, "least_direct_gap_at": "Γ", "band_gap_with_spin_orbit_eV": 1.62}, "structure": {"cell": {"a": 5.201, "c": 4.843}, "sites": [["Cs", "1a", 0, 0, 0], ["Na", "1b", "1/3", "2/3", 0.4957], ["As", "1c", "2/3", "1/3", 0.4945], ["H", "1c", "2/3", "1/3", 0.8126]], "relaxed_in": "r²SCAN+rVV10", "starting_structure": "a calculated one from the Alexandria database"}, "ground_state": {"method": "r²SCAN+rVV10", "program": "dft", "energy_above_hull_meV_per_atom": 0, "band_gap_eV": 1.29, "magnetic_order": "none"}, "notes_on_the_results": {"notes": ["The gap with spin–orbit coupling is HSE06's, less the 0.07 eV that the coupling takes from the gap in r²SCAN on this structure."]}, "run_times": {"this_property": ["HSE06 single point with band energies (4 atoms, 150 k-points, bands at 4 k-points): 18 s on 16 vCPUs (Intel Xeon).", "r²SCAN single point, 2 runs (4 atoms): 4 s (5×5×5 k-mesh) and 6 s (384 k-points) on 4 vCPUs (Intel Xeon).", "r²SCAN single point with band energies, 2 runs (4 atoms, 5×5×5 k-mesh): 6 s (bands at 93 k-points) and 8 s (bands at 17 k-points) on 4 vCPUs (Intel Xeon).", "r²SCAN+SOC single point with band energies (4 atoms, 5×5×5 k-mesh, with a search for the band edges over many further k-points): 12 s on 16 vCPUs (Intel Xeon).", "Together these used 9.6 vCPU-minutes.", "Of these, the runs added for a study of the band edges with spin–orbit coupling (methods run: r²SCAN, r²SCAN+SOC) used 4.8 vCPU-minutes.", "A calculation may also rest on runs that weren't added for it."]}}